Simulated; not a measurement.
{"formula": "Y3RuZn2", "space_group": "Cmmm", "property": "optical response and colour of a metal", "method": {"name": "r²SCAN", "program": "dft", "known_error": "In our tests on 21 metals, its reflectance near 633 nm missed the measured one by 4 percentage points in the median, but by 19 to 28 in copper, TiN and AuAl₂, and in an earlier test by 38 in VN."}, "notes": ["The spectrum is that of independent particles, without local fields or spin–orbit coupling. The free electrons' damping isn't calculated, but taken as 0.1 eV. The transitions between bands are smeared by 0.1 eV, and their lifetimes, which would smooth peaks and dips, are left out.", "A reflectance is a flat surface's at normal incidence, and the colour is that of its mirror reflection in daylight. They and ε are means over polarisations. The film is free-standing and has that mean ε, and the sunlight is AM1.5G. The sphere is far smaller than the wavelength, and a value for a range is a mean over photon energy. The dip is the lowest clear local minimum from 390 to 750 nm, and its place is only rough.", "The lowest plasmon is taken as the first energy at which ε₁ rises through zero with an ε₂ under 2, or under 5 if that zero is sharp. The strongest peak of energy loss can lie far higher. Over 8 eV ε₁ often grazes zero, so the plasmon can be many eV wide, and another zero could have counted. Its energy hasn't been tested against measurement."], "structure": {"cell": {"a": 4.937, "b": 14.801, "c": 7.088}, "sites": [["Y", "4k", 0, 0, 0.2399], ["Y", "8n", 0, 0.3298, 0.235], ["Ru", "4i", 0, 0.1649, 0], ["Zn", "2b", 0.5, 0, 0], ["Zn", "2c", 0.5, 0, 0.5], ["Zn", "4j", 0, 0.1661, 0.5]], "relaxed_in": "r²SCAN", "starting_structure": "a guess, made by putting other elements into another crystal's structure, and relaxing or resizing it with learned potentials"}, "values": {"unscreened_plasma_energy_of_free_electrons_eV": 3.51, "least_unscreened_plasma_energy_over_polarisations_eV": 3.23, "polarisation_of_plasmon_and_onset": "along c", "lowest_plasmon_eV": 12.84, "interband_onset_eV": null, "reflectance_percent": {"450 nm": 44, "550 nm": 47, "633 nm": 46, "650 nm": 46}, "permittivity_at_633_nm": {"ε1": 0.96, "ε2": 13}, "dip_in_reflectance": {"wavelength_nm": 400, "reflectance_percent": 41}, "interband_ε2": {"0.5 eV": 84, "0.75 eV": 46, "1 eV": 23, "1.25 eV": 17, "1.5 eV": 16, "2 eV": 13, "3 eV": 11, "5 eV": 8.5}, "colour_CIELAB": {"L*": 74, "a*": -1, "b*": 3, "C*": 3}, "sunlight_absorbed_by_an_opaque_piece_percent": 44, "daylight_through_a_10_nm_film_percent": 32, "width_of_hyperbolic_range_eV": 0.0, "absorption_of_a_small_sphere_in_water_um2_per_um3": {"400 to 700 nm": 18, "700 to 1350 nm": 7.9}, "mean_interband_ε2_from_800_to_2500_nm": 33}, "ground_state": {"method": "r²SCAN", "program": "dft", "energy_above_hull_meV_per_atom": 0, "magnetic_order": "none"}, "notes_on_the_results": {"notes": ["The free electrons' plasma energy is 3.51 eV (3.6 along a, 3.2 along b and 3.7 along c). The plasmon is given for light polarised along c, where the crystal conducts best. That polarisation's ε₁ first rises through zero at 1.87 eV, but with an ε₂ of 14 that is too damped to count as a plasmon. The lowest zero that is sharp, or has little loss, is the plasmon at 12.84 eV.", "For light polarised along c, the ε₂ of the transitions between bands is already over 1 at 0.3 eV, the lowest energy that is looked at, so no onset is given. A clear window, in which it stays under 1 just above the plasmon, is looked for only where the plasmon lies under 5 eV.", "At 633 nm, depending on the polarisation, it reflects 43% along a, 48% along b and 46% along c, a contrast of 5 points.", "The absorption of a small sphere of it in water has no strong, clear peak between 0.5 and 5 eV, but rises to 62 μm² per μm³ by 5 eV. The sphere's plasmon needs ε₁ near −3.5 and a small ε₂.", "From 3.51 eV to 4.09 eV, ε₁ is negative for one polarisation and positive for another, and that is the widest of several such stretches. But to count as hyperbolic it has to be larger in size than ε₂ in both, and no such range is 0.05 eV wide. Within that stretch it comes nearest at 3.60 eV, where ε is 0.33 + 12i along a, 1.4 + 13i along b and −0.43 + 12i along c."]}, "run_times": {"this_property": ["r²SCAN single point with independent-particle optics (12 atoms, 216 k-points, 108-point k-mesh for the optics, 188 bands, k·p interpolation between the k-points): 2.2 min on 4 vCPUs (AMD EPYC)."]}}